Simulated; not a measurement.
{"formula": "NaSnVCl6", "space_group": "P-31c", "property": "magnetic ground state among collinear orders", "method": {"name": "r²SCAN+U+rVV10 (U = 1 eV on V)", "program": "dft", "known_error": "On oxides and halides with a U in our tests, it told rightly whether a magnet has a net moment or is an antiferromagnet in 158 of 184, missed measured ordered moments by 0.3 μB on average, and gave an order to 10 of 11 that really have none. Its competing phases and elements may have used any of our builds. Put on one zero, their energies agreed within 0.13 meV per atom in nine of ten, but about one magnetic run in fifty ended in another state."}, "notes": ["The moments are spins alone, and a site's is that within a sphere whose radius is about 0.4 of its atom's shortest bond.", "The values with spin–orbit coupling rest on a further run, with no atom moved and the spins started along c. All the others leave it out.", "In our tests on five chlorides and bromides, the gap in r²SCAN with a U was up to 1.5 eV too narrow."], "caution": "Some of these results are doubtful; see the notes after them.", "values": {"magnetic_order": "antiferromagnetic", "kind_of_order_is_decided_in_this_method": false, "net_moment_μB_per_formula_unit": 0.0, "site_moments_μB": {"V": [1.75, -1.75]}, "with_spin_orbit": {"sizes_of_spin_moments_μB": {"V": 1.75}}, "without_it_on_the_same_k_points": {"sizes_of_spin_moments_μB": {"V": 1.75}}, "list_of_orders": [{"order": "the ground state's order (spins opposed in none of the V–V pairs at 6.66 Å and all at 6.99 Å)", "energy_meV_per_magnetic_atom": -0.2}, {"order": "spins opposed in none of the V–V pairs at 6.66 Å and half at 6.99 Å", "energy_meV_per_magnetic_atom": -0.1}, {"order": "parallel spins", "energy_meV_per_magnetic_atom": 0}, {"order": "spins opposed in 2/3 of the V–V pairs at 6.66 Å and 1/3 at 6.99 Å", "energy_meV_per_magnetic_atom": 0.2}]}, "structure": {"cell": {"a": 6.662, "c": 11.666}, "sites": [["Na", "2c", "1/3", "2/3", 0.25], ["Sn", "2b", 0, 0, 0], ["V", "2d", "2/3", "1/3", 0.25], ["Cl", "12i", 0.0363, 0.3748, 0.6317]], "relaxed_in": "r²SCAN+U+rVV10 (U = 1 eV on V)", "starting_structure": "a calculated one from the Alexandria database"}, "ground_state": {"method": "r²SCAN+U+rVV10", "program": "dft", "energy_above_hull_meV_per_atom": 55}, "notes_on_the_results": {"notes": ["By their coarse meshes of k-points, the list's energies can be several meV off.", "The lowest orders that were compared lie within 1 meV per magnetic atom of each other, so in this method the crystal would order only below about 10 K, if at all, unless other pairs of spins couple more strongly.", "The magnetic order is undecided, since the lowest states are too close to rank with confidence. One of them has a net moment of 2.0 μB per formula unit, and the values are for another. Spins are parallel out to 6.66 Å, and opposed in all of the V–V pairs at 6.99 Å and in all at 9.65 Å. The spins form alternating (001) layers, 5.8 Å apart. With its spins parallel, the net moment is 2.00 μB per formula unit, which counts the spin outside the spheres too.", "This is the lowest state found from seven collinear starts. The list's distances and energies, per V, are from rougher runs with fewer k-points, on the structure relaxed from parallel spins. With the full k-points, and relaxed only where that promised a gain, this state lies 0.3 meV per V below parallel spins. Relaxing this order promised next to no gain, so its structure is the one to which the parallel start relaxed. The gap depends on the order: in r²SCAN+U+rVV10 and on the same k-points, another state, with a net moment of 2.0 μB per formula unit, has a gap that is 0.14 eV narrower. The list leaves out further states, from +0.2 up.", "The electrons with a U may settle in several states, and this is the lowest that a search found in this cell."]}}